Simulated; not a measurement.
{"formula": "SrAgP", "space_group": "P6_3/mmc", "property": "relaxed structure and formation energy", "method": {"name": "r²SCAN", "program": "dft", "known_error": "On compounds other than oxides and halides in our tests, it missed measured formation enthalpies by 0.06 eV per atom and volumes by 1.6% on average. Its competing phases and elements may have used one too. Put on one zero, their energies agreed within 0.13 meV per atom in nine of ten, but about one magnetic run in fifty ended in another state."}, "notes": ["A learned potential took the relaxation's first steps, and DFT finished it. No distortion of lower symmetry was looked for, except any that an order of spins or orbitals brings, so the crystal may be unstable against one.", "The hull is built from a list of measured and predicted phases of these elements, in the same method. Most of those were relaxed by a learned potential and then loosely by DFT, which in a few left the potential's cell as it was.", "In our tests the cohesive energies of 22 transition metals missed by 0.4 eV per atom on average, and a compound carries its elements' errors in proportion.", "The formation energy is relative to fcc Sr (ferromagnetic in r²SCAN, unlike the real metal; the moments lower that metal by about 8 meV per Sr atom), fcc Ag and black P (measured enthalpies usually start from red P or else from white P, which lies higher)."], "caution": "Some of these results are doubtful; see the notes after them.", "values": {"formation_energy_eV_per_atom": -0.89, "energy_above_hull_meV_per_atom": 0, "cohesive_energy_eV_per_atom": 3.57, "band_gap_eV": 0.59, "gap_is_direct": true, "least_direct_gap_eV": 0.59, "density_g_per_cm3": 5.37, "volume_Å3_per_atom": 23.33, "magnetic_order": "none", "dimensions_of_bonding": 3, "is_polar": false, "nearest_neighbours_Å": {"Ag–P": 2.54, "Sr–Ag": 3.29}, "neighbours": {"Sr": "6 Ag at 3.29 Å and 6 P at 3.29 Å [SrP₆ octahedron, angles 84 to 96°]", "Ag": "3 P at 2.54 Å and 6 Sr at 3.29 Å [AgP₃ trigonal plane]", "P": "3 Ag at 2.54 Å and 6 Sr at 3.29 Å"}, "lowest_mixture_of_other_formulas": [{"formula": "SrP", "space_group": "P-62m", "share_of_atoms": 0.667, "formation_energy_eV_per_atom": -1.251, "structure_is_from": "the Materials Project"}, {"formula": "Ag", "share_of_atoms": 0.333}], "energy_above_that_mixture_meV_per_atom": -56}, "measured": ["Measured at an unlisted temperature: a = 4.409 Å and c = 8.230 Å (Zeitschrift für Naturforschung B 33, 983, 1978; COD 7209350). The relaxed volume is 1.0% larger.", "Measured: volume 23.09 Å³/atom (diffraction)."], "structure": {"cell": {"a": 4.407, "c": 8.321}, "sites": [["Sr", "2a", 0, 0, 0], ["Ag", "2c", "1/3", "2/3", 0.25], ["P", "2d", "1/3", "2/3", 0.75]], "relaxed_in": "r²SCAN", "before_relaxation": {"source": "a measured one from the Crystallography Open Database", "space_group": "P6_3/mmc", "cell": {"a": 4.409, "c": 8.23}, "sites": [["Sr", "2a", 0, 0, 0], ["Ag", "2c", "1/3", "2/3", 0.25], ["P", "2d", "1/3", "2/3", 0.75]]}}, "notes_on_the_results": {"notes": ["With a gap as narrow as this crystal's, r²SCAN can put the wrong valley lowest, as it does in Ge.", "Through its 6 P, Sr shares faces with 2 Sr, edges with 6 Sr and 6 Ag, and corners with 12 Sr (Sr–P–Sr 134°) and 6 Ag. Through its 3 P, Ag shares edges with 6 Sr, and corners with 6 Sr and 6 Ag (Ag–P–Ag 120°).", "Learned potentials relaxed some other structures of this formula and put them higher, and DFT didn't calculate them. The nearest is in space group P-62m, and is estimated to lie about 80 meV per atom higher.", "The relaxed crystal is itself among the listed phases, one from the Materials Project, and the Materials Project or the COD lists a sample in its space group.", "No moments survive from a start with parallel spins.", "The band gap is direct, at Γ.", "At its size, the gap in r²SCAN is typically 20 to 40% too narrow, by our tests, and can be under half the real one."]}, "run_times": {"relaxation_and_ground_state": ["r²SCAN single point, 3 runs (6 atoms): from 4 s (405 k-points) to 9 s (75 k-points, spin-polarised) on 4 vCPUs, summing to 19 s.", "r²SCAN relaxation (6 atoms, 196 k-points, 3 steps): 6 s on 4 vCPUs (AMD EPYC 9R45).", "r²SCAN single point with band energies, 2 runs (6 atoms, 196 k-points): 8 s (bands at 9 k-points) and 9 s (bands at 90 k-points) on 4 vCPUs (Intel Xeon).", "Together these used 2.8 vCPU-minutes."]}}